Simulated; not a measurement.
{"formula": "SrMoO4", "space_group": "I4_1/a", "property": "the optical frequencies, with the atoms that move in each", "method": {"name": "lattice dynamics at Γ, starting from the crystal as relaxed in MS2", "program": "VASP 6.6.1", "run_in": "MS2", "as_run": ["VASP calculated the vibrations at Γ from displacements in MS2, for the relaxed crystal."], "in_general": "The harmonic frequencies at the zone centre of the primitive cell are calculated in the ground state's own method and magnetic order, for a metal or an insulator. They leave out the longitudinal shift, anharmonicity and the rest of the zone, so they can't show that a crystal is stable. Against 15 or more crystals' measurements, r²SCAN's and HSE06's highest frequency was typically 2 or 3% off, more if soft. Our DFT code gives the force constants, or VASP the forces on displaced atoms, from which our own scripts take them. The scripts impose the crystal's symmetry and the acoustic sum rule, and find the modes."}, "notes": ["VASP calculated the vibrations at Γ from displacements in MS2, for the relaxed crystal."], "values": {"lowest_optical_vibration_at_Γ_in_cm⁻¹": 94, "highest_vibration_at_Γ_without_the_longitudinal_shift_in_cm⁻¹": 896}, "structure": {"origin_choice": 2, "cell": {"a": 5.407, "c": 11.982}, "sites": [["Sr", "4a", 0, 0.25, 0.125], ["Mo", "4b", 0, 0.25, 0.625], ["O", "16f", 0.1381, 0.0135, 0.7066]], "relaxed_in": "MS2", "starting_structure": "a measured one from the Crystallography Open Database"}, "notes_on_the_results": {"notes": ["Optical vibrations at Γ in cm⁻¹, each with the element that has the largest share of its kinetic energy: 94 (63% Mo), 114 (×2, 58% Sr), 130 (×2, 74% O), 140 (×2, 38% Sr), 154 (63% Sr), 164 (85% Sr), 166 (×2, 41% Sr), 187 (100% O), 233 (100% O), 236 (×2, 87% O), 263 (86% O), 317 (×2, 85% O), 323 (100% O), 328 (99% O), 366 (94% O), 379 (×2, 92% O), 396 (100% O), 398 (97% O), 791 (82% O), 799 (×2, 79% O), 808 (×2, 78% O), 846 (78% O), 895 (100% O), 896 (100% O). In a polar crystal these are the transverse frequencies.", "Each element's frequency in cm⁻¹, if one of its atoms moved in every primitive cell, all in step, with the other atoms held, as a root mean square over sites and directions: Sr 135, Mo 399 and O 504. The root mean square of all the frequencies at Γ, with the three acoustic ones as zero, is 446 cm⁻¹."]}, "run_times": {"this_calculation": ["VASP, MS2 forces in one displaced cell for Γ phonons, 10 runs (12 atoms, 75 k-points): 82 s to 2.6 min each on 16 vCPUs, summing to 20 min."]}}